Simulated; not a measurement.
{"title": "A matched pair for the selective deposition of Mn: Mn(EtCp)₂, with aniline as the inhibitor, on Ru(0001) and on SiO₂", "precursor": "Mn(EtCp)₂ [bis(ethylcyclopentadienyl)manganese]", "inhibitor": "aniline", "co-reactant": "H₂ [hydrogen]", "series": ["Selective deposition: each precursor, after aniline, on two surfaces. The first is bare Ru(0001), and the second is amorphous SiO₂ with 4.1 OH per nm²"], "method": "Plane-wave PAW DFT, on periodic slabs. Learned potentials quenched any glass and proposed the poses and paths, and r²SCAN+rVV10 refined the lowest, so it gives the structures, bond lengths and charges. The other functionals' energies are single points on those structures, with hybrids only where the slab has a gap. A lower pose or path may exist, and only a few sorts of first reaction were searched. On a layer those were up to three sorts at what is left of the surface, and one attack on the inhibitor.", "known_errors": "Such calculations failed our test of whether they predict a measured selectivity. A kinetic rule, which we fixed beforehand, turned their energies into a call of growth on one surface, on the other, or with no selectivity. It was right for 22 of 50 published cases (44%), where always saying “no selectivity” is right for 25. Of the 25 selective cases it got 6 and had 3 backwards, and it called 9 of the other 25 selective. Where all the functionals agreed it was right for 19 of 38. On 24 further cases it got 11, as does that same guess. This tests the slabs, the energies and that rule together, and says nothing of any one energy's accuracy. The simpler comparisons of rates that are given here weren't tested themselves, and neither they nor the methods' agreement should be read as a forecast of whether or where a film grows. Each surface is one small, ideal patch, which is taken to stay as it is. A rate is that of the most reactive site that was found, however scarce, so a face with few such sites can seem as reactive as one with many. Steps, grain boundaries, dirt, later reactions, the precursor's decomposition in the gas and the growth of nuclei are left out, so a ratio of first steps' rates isn't a film's selectivity. This method's transition states missed our check against measurements: r²SCAN+rVV10 put 18 of 19, mostly of small molecules on silicon and metals, lower against the gas than experiments do, and was off by 0.38 eV on average (76% of their mean size, or 3.7 decades in a rate at 250 °C), and rev-vdW-DF2 by 0.30 eV (59%). A second check judged r²SCAN+rVV10's mean errors by pass marks that we fixed beforehand. Its measurements are mostly of small molecules, and its desorptions mostly of weakly bound ones, near 200 K. The 55 free-energy barriers to desorption from metals were 22% off, mostly too high, which passes, but is no better than guessing one value for all (rev-vdW-DF2 was 30% off, mostly too low, and misses). Without Au and Ag r²SCAN+rVV10's error is 32%, which would miss. The 31 on bare oxides and graphite were 18% off, which passes (rev-vdW-DF2 was 29% off, and misses). The 20 prefactors of desorption were 1.5 decades off, mostly too high, which only just passes, but is no better than guessing one value for all. The 16 free-energy barriers to a first reaction on metals were 26% off, mostly too low, which misses (rev-vdW-DF2 was 26% off, mostly too low, and misses). The 14 free-energy barriers to a layer's decomposition on metals were 51% off, mostly too high, which misses, and is no better than guessing one value for all (rev-vdW-DF2 was 50% off, and misses). The worst was four times too high, in a perfect layer that left its fragments no free site, and 3 more layers gave no value. The 10 chances that a precursor reacts at a collision were 4.2 decades off, too high in 8, which misses, and is no better than guessing one value for all (rev-vdW-DF2 was 4.0 decades off, too high in 8, and misses). About half of those references are our estimates from the dose that saturates a face, whereas the calculation is for its best site. The 12 chances that H₂ or CH₄ reacts at a collision with a metal were 1.6 decades off, too high in 12, which passes (rev-vdW-DF2 was 1.0 decades off, too high in 10, and passes). The 43 full layers' densities were 27% off, which misses. On metals the outcome was right for 42 of 43 molecules that react on heating, and 18 of 27 that leave whole, which misses. Another 5 of its slowest cases hadn't ended. No rate was checked for a precursor of Mo, Ru or Hf, on a native oxide, or for any precursor on a layer. The SiO₂ slab isn't in its lowest form. The values here count from the slab as it was prepared, unless they say otherwise.", "definitions": "Energies are electronic ones, in eV, with no zero-point term. A binding energy, a top and a reaction energy count from the surface and the molecule apart, and are negative where they lie lower. A reaction's top is its highest saddle, or what stands in for one, and its products may lie higher still. Its barrier is that top above the whole molecule's bound state, as it's given. No barrier was searched between that state and the gas or a path's start, so the desorption barrier is taken as the binding's size. A reaction's values are those of the site where its path was followed, and its product may lie lower at another. A table of the fastest reaction's rates takes each method's own fastest at each temperature. But on a layer each reaction's way in from the gas was followed too, and gives the top where it's the harder step. A layer's loss counts from the intact layer, with any co-reactant apart. It's that of one of the better-held molecules, so a weaker one may go sooner, and the last ones later. A method that has no value for it is given r²SCAN+rVV10's in the fates. Those and the uptakes are a freshly dosed layer's, before any co-reactant. A star marks what is bound to the surface, and ·H a molecule or ligand that has taken up a hydrogen.", "rates": {"about": "Rates are by transition-state theory, from each named method's energies on r²SCAN+rVV10's structures, with a value for each temperature. The spread is the range of the methods' logarithms. rev-vdW-DF2 and optB88-vdW are close kin, so their agreement shows little. Gases are ideal, with their translation, rigid rotation, symmetry number and spin. Calculated vibrations are r²SCAN+rVV10's harmonic ones, of the whole molecule and of the surface's light atoms that it engages. A small imaginary one counts as real, and any under 50 cm⁻¹ is raised to that. Estimated vibrations come from a rule of ours, which turns a gas's rigid motions into soft vibrations and is fitted to calculated ones, so their prefactors are only typical ones. On 919 calculated states, most of them outside that fit, it misses the free energy's thermal part by 12% on average (about 13-fold in a rate at 280 °C), and by far more with bulky ligands, so it's shifted to match a like calculated state where there is one. For a bulky precursor that is bonded or reacting on an insulator's layer, that shift instead comes from fits of ours to how tightly its structure is held, made on about 4,000 calculated states. With each face left out in turn, they miss those states' thermal part by 5% on average (about threefold in a rate at 250 °C). They're less sure in the most crowded states, and at a top that is no saddle. On a conductor's layer the same fits are used, and are less sure, since they were made on insulators. They're corrected there by half of their mean miss on the clean face, for that precursor or else for others. Every site is taken to cover 0.2 nm², to match the calculated one, to ignore its neighbours and to trap each molecule that strikes it while it's empty. Desorption follows from that by detailed balance. “At once” marks a constant over kT/h, about 10¹³ s⁻¹, where this theory fails and no spread is given. A reaction's rate is how fast an unreacted site is converted for good, if that were its only reaction. A product can fall back until its by-product leaves, or until a further step uses it up, which is assumed to take a second. Only the time that a site spends unreacted is counted, so a rate can exceed that step's. A layer's group that leaves as a molecule counts as lost only once it's in the gas. An H atom that splits off an arriving molecule on a metal is assumed not to return. The rate includes the wait for a molecule, so it can't exceed the collisions, and methods that all reach that limit may still differ on the barrier. Tunnelling, other conformers and a weakly bound molecule's free gliding are left out, so the spread isn't the whole error. These are single steps on an ideal face, and not rates of growth.", "celsius": [150, 250, 350], "pressures_Pa": {"precursor": 10, "inhibitor": 100, "co-reactant": 100}}, "surfaces": {"Ru(0001)": {"is": "bare Ru(0001)", "work_function_eV": {"r²SCAN+rVV10": 5.15}}, "SiO₂": {"is": "amorphous SiO₂ with 4.1 OH per nm²", "note": "This is one patch of 1.5 nm² of one glass, whose sites differ from each other and from other patches'. It has strained small rings, and hollows about 5 Å deep.", "slab's_band_edges_from_the_vacuum_eV": {"r²SCAN+rVV10": {"highest_filled": -8.15, "lowest_empty": -1.93}, "HSE06-D3(BJ)": {"highest_filled": -9.09, "lowest_empty": -1.75}}}}, "precursor_on_the_clean_surfaces": {"Ru(0001)": {"cell": "1.01 nm², 64 atoms before the gas, 3×3 k-points and 510 eV", "doubts": ["Some of these results are doubtful; see the notes after them."], "whole_molecule": {"shortest_distances_Å": {"its Mn to the face's Ru": 2.42, "its C to the face's Ru": 2.24}, "its_most_stretched_bond": "Mn–C, by 64%", "bader_charge_of_the_bound_molecule_e": -0.21, "binding_energy_eV": {"r²SCAN+rVV10": -4.54, "rev-vdW-DF2": -4.27, "optB88-vdW": -4.07, "spread": "0.47 eV (10%)"}, "vibrations": "calculated", "desorption": {"log10_prefactor_per_second_at_250_C": 21.7, "log10_rate_constant_per_second": {"r²SCAN+rVV10": [-33.2, -22.7, -15.6], "rev-vdW-DF2": [-30.0, -20.1, -13.4], "optB88-vdW": [-27.7, -18.2, -11.8], "spread": [5.5, 4.5, 3.8]}}}, "fastest_reaction_by_r²SCAN+rVV10_at_250_C": {"equation": "Mn(EtCp)₂ → C₁₄H₁₇Mn* + H*, by C–H scission", "doubts": ["Some of these results are doubtful; see the notes after them."], "sort": "scission of one of its C–H bonds", "lengths_at_its_top_Å": {"C–H, parting": 1.54}, "bader_charge_of_the_gas's_atoms_at_its_end_e": -0.81, "reaction_energy_eV": {"r²SCAN+rVV10": -5.26, "rev-vdW-DF2": -4.85, "optB88-vdW": -4.54, "spread": "0.72 eV (14%)"}, "vibrations": "calculated", "log10_prefactor_per_second_at_250_C": 13.1, "notes_on_the_results": {"doubts": ["In its product's settled form a further bond (Mn–C) is 162% longer than in the gas, and so has all but parted.", "On its path the molecule comes near its periodic image, so the values include that contact.", "Its reaction energy is that of a lower form of the product, to which no way was calculated."]}}, "other_reactions": [{"equation": "Mn(EtCp)₂ → Mn(EtCp)* + EtCp*", "doubts": ["Some of these results are doubtful; see the notes after them."], "r²SCAN+rVV10": {"reaction_energy_eV": -5.25}, "notes_on_the_results": {"doubts": ["Its top is a constrained structure, and no saddle.", "On its path the molecule comes near its periodic image, so the values include that contact."]}}], "notes_on_the_results": {"doubts": ["The bound molecule comes within 2.0 Å of its periodic image, so its energy includes that contact.", "The bound molecule has a bond far longer than in the gas (Mn–C, by 64%), so it's only loosely called whole. Its binding, and the barriers that count from it, are those of a molecule that has already opened or partly come apart."]}}}, "inhibitor_on_the_clean_surfaces": {"Ru(0001)": {"cell": "1.01 nm², 64 atoms before the gas, 3×3 k-points and 510 eV", "whole_molecule": {"shortest_distances_Å": {"its C to the face's Ru": 2.15, "its N to the face's Ru": 2.21}, "its_most_stretched_bond": "C–C, by 4%", "bader_charge_of_the_bound_molecule_e": -0.29, "binding_energy_eV": {"r²SCAN+rVV10": -3.48, "rev-vdW-DF2": -3.03, "optB88-vdW": -2.75, "spread": "0.73 eV (21%)"}, "vibrations": "calculated", "desorption": {"log10_prefactor_per_second_at_250_C": 19.0, "log10_rate_constant_per_second": {"r²SCAN+rVV10": [-22.2, -14.3, -8.9], "rev-vdW-DF2": [-16.8, -10.0, -5.3], "optB88-vdW": [-13.5, -7.2, -3.0], "spread": [8.7, 7.1, 5.9]}}}, "fastest_reaction_by_r²SCAN+rVV10_at_250_C": {"equation": "aniline → NHPh* + H*, by N–H scission", "doubts": ["Some of these results are doubtful; see the notes after them."], "sort": "scission of its N–H bond", "lengths_at_its_top_Å": {"N–H, parting": 1.45}, "bader_charge_of_the_gas's_atoms_at_its_end_e": -1.01, "barrier_eV": {"r²SCAN+rVV10": 0.95, "rev-vdW-DF2": 0.91, "optB88-vdW": 0.94, "spread": "0.04 eV (4%)"}, "reaction_energy_eV": {"r²SCAN+rVV10": -3.47, "rev-vdW-DF2": -3.03, "optB88-vdW": -2.73, "spread": "0.74 eV (21%)"}, "vibrations": "calculated and estimated", "log10_prefactor_per_second_at_250_C": 13.3, "notes_on_the_results": {"doubts": ["By r²SCAN+rVV10 at 250 °C its H could return within a second, so its rate holds only if that H is carried off.", "Its reaction energy is that of a lower form of the product, to which no way was calculated."]}}, "log10_rate_of_the_fastest_reaction_per_site_per_second": {"r²SCAN+rVV10": [5.3, 5.3], "rev-vdW-DF2": [4.6, 5.3, 5.3], "optB88-vdW": [5.3, 5.3]}, "other_reactions": [{"equation": "aniline → C₆H₆N* + H*, by C–H scission", "r²SCAN+rVV10": {"reaction_energy_eV": -3.14}}]}, "SiO₂": {"cell": "1.45 nm², 101 atoms before the gas, 1×1 k-points and 540 eV", "whole_molecule": {"shortest_distances_Å": {"its N to the face's H": 1.73}, "bader_charge_of_the_bound_molecule_e": 0.11, "binding_energy_eV": {"r²SCAN+rVV10": -1.13, "rev-vdW-DF2": -1.03, "optB88-vdW": -1.3, "HSE06-D3(BJ)": -1.16, "ωB97M-V": -1.17, "spread": "0.27 eV (24%)"}, "vibrations": "calculated", "desorption": {"log10_prefactor_per_second_at_250_C": 17.4, "log10_rate_constant_per_second": {"r²SCAN+rVV10": [5.1, 7.5, 9.0], "rev-vdW-DF2": [6.3, 8.5, 9.9], "optB88-vdW": [3.1, 5.8, 7.7], "HSE06-D3(BJ)": [4.7, 7.2, 8.8], "ωB97M-V": [4.7, 7.1, 8.7], "spread": [3.2, 2.7]}}}, "fastest_reaction_by_r²SCAN+rVV10_at_250_C": {"equation": "OH* + aniline → NHPh* + H₂O", "doubts": ["Some of these results are doubtful; see the notes after them."], "sort": "condensation of its N–H with the face's O–H group", "lengths_at_its_top_Å": {"N–H, parting": 1.34, "O–H, parting": 1.34, "Si–N, forming": 1.85, "H–O, forming": 1.18}, "barrier_eV": {"r²SCAN+rVV10": 1.66, "rev-vdW-DF2": 1.54, "optB88-vdW": 1.68, "HSE06-D3(BJ)": 1.67}, "desorption_barrier_of_the_by_product_eV": {"r²SCAN+rVV10": 0.5, "rev-vdW-DF2": 0.38, "optB88-vdW": 0.46, "HSE06-D3(BJ)": 0.39, "ωB97M-V": 0.47, "spread": "0.12 eV (24%)"}, "vibrations": "calculated", "log10_prefactor_per_second_at_250_C": 11.8, "notes_on_the_results": {"doubts": ["An approximate top stands in for its transition state, so its rate is rough.", "Its top is a saddle that a separate search of ours found, and wasn't converged again here."]}}, "log10_rate_of_the_fastest_reaction_per_site_per_second": {"r²SCAN+rVV10": [-6.4, -4.9], "rev-vdW-DF2": [-5.8, -4.7, -4.0], "optB88-vdW": [-6.5, -3.6, -3.0], "HSE06-D3(BJ)": [-6.5, -4.7, -4.0], "ωB97M-V": [-8.1, -5.9, -5.0]}, "other_reactions": [{"equation": "aniline → NHPh* + H*, by N–H scission, opening one of the face's Si–O bonds", "r²SCAN+rVV10": {"reaction_energy_eV": -0.46}, "notes_on_the_results": {"doubts": ["At 250 °C its product mostly falls back."]}}]}}, "inhibitor_layers": {"Ru(0001)": {"form": "a layer of C₆H₆N from aniline, held by N–Ru and C–Ru bonds (aniline → C₆H₆N* + ½ H₂)", "molecules_in_the_cell": 3, "molecules_per_nm2": 1.9, "height_Å": 2.6, "bonds_to_the_face": {"N–Ru": {"for_each_molecule": 1.0, "mean_Å": 2.14}, "C–Ru": {"for_each_molecule": 4.7, "mean_Å": 2.28}}, "widest_opening_from_above_Å": 3.6, "widest_opening_with_one_missing_Å": 6.8, "energy_of_adding_the_first_eV": {"r²SCAN+rVV10": -2.85, "rev-vdW-DF2": -2.47, "optB88-vdW": -2.26, "spread": "0.59 eV (21%)"}, "loss_by_H₂": {"equation": "C₆H₆N* + H₂ → aniline + H*", "doubts": ["Some of these results are doubtful; see the notes after them."], "note": "In r²SCAN+rVV10 its top is crossed far faster than this, and the rate is set by the escape of what leaves.", "reaction_energy_with_the_by_product_adsorbed_eV": {"rev-vdW-DF2": -0.86, "optB88-vdW": -0.77}, "reaction_energy_with_the_by_product_in_the_gas_eV": {"r²SCAN+rVV10": 1.84, "rev-vdW-DF2": 1.58, "optB88-vdW": 1.45, "spread": "0.39 eV (21%)"}, "vibrations": "calculated", "log10_rate_per_molecule_per_second": {"r²SCAN+rVV10": [-14.5, -9.3, -6.3], "rev-vdW-DF2": [-10.7, -6.8], "optB88-vdW": [-9.2, -5.6, -3.2]}, "notes_on_the_results": {"doubts": ["The layer is crowded, in that its weakest molecule gains 0.5 eV less than a lone one in r²SCAN+rVV10. Any one molecule's loss can relieve that, so a fast loss may only thin the layer."]}}}, "SiO₂": {"form": "a layer of C₆H₆N from aniline, held by N–Si bonds, in place of some of the face's OH (aniline + OH* → C₆H₆N* + H₂O)", "molecules_in_the_cell": 5, "molecules_per_nm2": 3.4, "bonds_to_the_face": {"N–Si": {"mean_Å": 1.7}}, "hydrogen_bonds": {"the face's O–H to its N": {"for_each_molecule": 0.2, "mean_Å": 1.78}, "its N–H to the face's O": {"for_each_molecule": 0.2, "mean_Å": 2.17}}, "share_of_the_face_hidden_from_above": 0.81, "widest_opening_from_above_Å": 3.2, "widest_opening_with_one_missing_Å": 4.3, "energy_of_adding_the_first_eV": {"r²SCAN+rVV10": 0.11, "rev-vdW-DF2": 0.12, "optB88-vdW": -0.07, "HSE06-D3(BJ)": -0.05, "ωB97M-V": 0.0, "spread": "0.19 eV (173%)"}, "notes_on_the_results": {"doubts": ["By r²SCAN+rVV10 this form wouldn't be taken up in 100 s at 100 Pa and then stay for a second, between 100 and 300 °C, so the layer may not form.", "At 200 °C, with the inhibitor at 100 Pa and what it gives off at 0.1 Pa, this layer's free energy is about 0.4 eV a cell above that of a layer of 1 molecule, by r²SCAN+rVV10 and a lone molecule's thermal terms. So it would fill only with more of the inhibitor, or less of that gas."]}}}, "precursor_on_a_full_layer": {"SiO₂": "It wasn't calculated, since this layer isn't shown to stay at any of these temperatures, by any of the methods."}, "precursor_on_a_layer_with_one_molecule_missing": {"SiO₂": "It wasn't calculated, since this layer isn't shown to stay at any of these temperatures, by any of the methods."}}